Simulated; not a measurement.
{"formula": "CaLaPdSn2", "space_group": "C2/m", "property": "relaxed structure and formation energy", "method": {"name": "r²SCAN", "program": "dft", "known_error": "On alloys and other crystals with few anions or none in our tests, it missed measured formation enthalpies by 0.05 eV per atom and volumes by 1.5% on average. Its competing phases and elements may have used any of our builds. Put on one zero, their energies agreed within 0.13 meV per atom in nine of ten, but about one magnetic run in fifty ended in another state."}, "notes": ["A learned potential took the relaxation's first steps, and DFT finished it. No distortion of lower symmetry was looked for, except any that an order of spins or orbitals brings, so the crystal may be unstable against one.", "The values with spin–orbit coupling rest on a further run, with no atom moved. All the others leave it out.", "The hull is built from a list of measured and predicted phases of these elements, in the same method. Most of those were relaxed by a learned potential and then loosely by DFT, which in a few left the potential's cell as it was.", "In our tests the cohesive energies of 22 transition metals missed by 0.4 eV per atom on average, and a compound carries its elements' errors in proportion.", "The states at the Fermi level are averaged over about 0.1 eV.", "A label such as Sn1 counts that element's sites, in the structure's order.", "Our list of phases has no other structure of this formula, so none was compared.", "r²SCAN puts grey tin, the reference for Sn, about 0.1 eV per atom too far below white tin, the metal (against the real difference in Mehl et al., arXiv:2010.07168). So a metal's formation energy can be about 0.1 eV too high for each Sn atom, as our fit to measured intermetallics also finds, with a wide scatter. That changes its energy above the hull only where elemental Sn is a competing phase."], "values": {"formation_energy_eV_per_atom": -0.903, "energy_above_hull_meV_per_atom": 0, "cohesive_energy_eV_per_atom": 4.23, "band_gap_eV": 0.0, "states_at_fermi_level_per_eV_per_atom": 0.43, "unenhanced_sommerfeld_coefficient_mJ_per_K2_per_mol_of_atoms": 1.02, "density_g_per_cm3": 6.46, "volume_Å3_per_atom": 26.87, "magnetic_order": "none", "formation_energy_with_spin_orbit_eV_per_atom": -0.903, "band_gap_with_spin_orbit_eV": 0.0, "states_at_fermi_level_with_spin_orbit_per_eV_per_atom": 0.43, "dimensions_of_bonding": 3, "is_polar": false, "nearest_neighbours_Å": {"Pd–Sn": 2.7, "La–Pd": 3.26, "Ca–Sn": 3.31}, "neighbours": {"Ca": "6 Sn at 3.31 to 3.37 Å, 2 Pd at 3.45 Å, 1 Ca at 3.67 Å and 3 La (1 at 3.82 and 2 at 4.08 Å)", "La": "4 Pd (1 at 3.26, 2 at 3.36 and 1 at 3.48 Å), 7 Sn at 3.28 to 3.55 Å, 3 Ca (1 at 3.82 and 2 at 4.08 Å) and 1 La at 4.00 Å", "Pd": "4 Sn (2 at 2.70, 1 at 2.77 and 1 at 2.93 Å), 4 La (1 at 3.26, 2 at 3.36 and 1 at 3.48 Å) and 2 Ca at 3.45 Å", "Sn1": "3 Pd (2 at 2.70 and 1 at 2.93 Å), 1 Sn at 2.97 Å, 1 Ca at 3.33 Å and 5 La (2 at 3.34, 1 at 3.43 and 2 at 3.55 Å)", "Sn2": "1 Pd at 2.77 Å, 1 Sn at 2.93 Å, 2 La at 3.28 Å and 5 Ca (1 at 3.31, 2 at 3.32 and 2 at 3.37 Å)"}, "lowest_mixture_of_other_formulas": [{"formula": "Ca3La2Sn4", "space_group": "P2_1/c", "share_of_atoms": 0.386, "formation_energy_eV_per_atom": -0.892, "structure_is_by_analogy": true}, {"formula": "CaPdSn", "space_group": "Pnma", "share_of_atoms": 0.214, "formation_energy_eV_per_atom": -0.843, "structure_is_from": "the Materials Project"}, {"formula": "LaPdSn", "space_group": "P-62m", "share_of_atoms": 0.214, "formation_energy_eV_per_atom": -0.985, "structure_is_from": "the Materials Project"}, {"formula": "La3Pd4Sn6", "space_group": "Pnma", "share_of_atoms": 0.186, "formation_energy_eV_per_atom": -0.867, "structure_is_from": "the Materials Project"}], "energy_above_that_mixture_meV_per_atom": -6}, "structure": {"cell": {"a": 11.242, "b": 4.754, "c": 11.4, "beta": 118.1}, "sites": [["Ca", "4i", 0.1829, 0, 0.1103], ["La", "4i", 0.0085, 0, 0.3286], ["Pd", "4i", 0.2723, 0, 0.6528], ["Sn", "4i", 0.3506, 0, 0.4411], ["Sn", "4i", 0.4813, 0, 0.1188]], "relaxed_in": "r²SCAN", "before_relaxation": {"source": "a calculated one from the Open Quantum Materials Database", "space_group": "C2/m", "cell": {"a": 11.247, "b": 4.765, "c": 11.349, "beta": 118.01}, "sites": [["Ca", "4i", 0.1825, 0, 0.1093], ["La", "4i", 0.0075, 0, 0.3288], ["Pd", "4i", 0.2734, 0, 0.6555], ["Sn", "4i", 0.3504, 0, 0.4407], ["Sn", "4i", 0.4777, 0, 0.1181]]}}, "notes_on_the_results": {"notes": ["The formation energy is relative to fcc Ca, double hcp La, fcc Pd (ferromagnetic in r²SCAN, unlike the real metal; the moments lower that metal by about 10 meV per Pd atom) and grey Sn.", "The relaxed crystal is itself among the listed phases, one from OQMD.", "No lower state came from starting with parallel or opposed spins."]}, "run_times": {"relaxation_and_ground_state": ["The learned potential PET-MAD, first guess at the structure, which DFT may not use (10 atoms): 12 s on 4 vCPUs (AMD EPYC).", "r²SCAN single point, 3 runs (10 atoms): from 15 s (128 k-points, light settings) to 25 s (40 k-points, spin-polarised) on 4 vCPUs (AMD EPYC), summing to 55 s.", "r²SCAN single point, 9 runs: from 10 s (10 atoms, 128 k-points, spin-polarised, light settings) to 28 s (20 atoms, 64 k-points, spin-polarised, light settings) on 16 vCPUs (AMD EPYC), summing to 2.7 min.", "r²SCAN relaxation (10 atoms, 192 k-points, 6 steps): 22 s on 16 vCPUs (AMD EPYC).", "r²SCAN single point with band energies (10 atoms, 192 k-points, bands at 278 k-points): 22 s on 16 vCPUs (AMD EPYC).", "r²SCAN single point with density of states (10 atoms, 100 k-points, 800-point k-mesh for the density of states): 20 s on 16 vCPUs (AMD EPYC).", "r²SCAN+SOC single point with density of states (10 atoms, 100 k-points, 800-point k-mesh for the density of states): 71 s on 16 vCPUs (AMD EPYC).", "Together these used 84 vCPU-minutes."]}}